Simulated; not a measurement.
{"formula": "Tc2Cl8F", "space_group": "C2/m", "property": "magnetic ground state among collinear orders", "method": {"name": "r²SCAN+rVV10", "program": "dft", "known_error": "On oxides and halides that come out as metals without a U in our tests, it told rightly whether a magnet has a net moment or is an antiferromagnet in 25 of 44, and gave moments to 32 of 38 that have no magnetic order. Its competing phases and elements may have used any of our builds. Put on one zero, their energies agreed within 0.13 meV per atom in nine of ten, but about one magnetic run in fifty ended in another state."}, "notes": ["The moments are spins alone, and a site's is that within a sphere whose radius is about 0.4 of its atom's shortest bond. That holds only a third to three quarters of a 4d or 5d ion's spin.", "A label such as Cl1 counts that element's sites, in the structure's order.", "Without a U, r²SCAN+rVV10 can turn an insulating oxide or halide with moments into a metal.", "r²SCAN+rVV10 can give a metal moments that are too large, or that the real one lacks, and can choose the wrong order."], "caution": "Some of these results are doubtful; see the notes after them.", "structure": {"cell": {"a": 10.801, "b": 7.815, "c": 6.785, "beta": 101.31}, "sites": [["Tc", "4i", 0.0813, 0, 0.2941], ["Cl", "4i", 0.144, 0, 0.6438], ["Cl", "4i", 0.2764, 0, 0.2344], ["Cl", "8j", 0.0618, 0.2896, 0.2858], ["F", "2a", 0, 0, 0]], "relaxed_in": "r²SCAN+rVV10", "starting_structure": "a calculated one from the Alexandria database"}, "values": {"magnetic_order": "antiferromagnetic", "kind_of_order_is_decided_in_this_method": true, "net_moment_μB_per_formula_unit": 0.0, "site_moments_μB": {"Tc": [1.43, -1.43], "Cl1": [0.03, -0.03], "Cl2": [0.11, -0.11], "Cl3": [0.04, -0.04]}, "list_of_orders": [{"order": "the ground state's order (spins opposed in none of the Tc–Tc pairs at 3.56 Å, all at 4.04 Å and none at 5.67 Å)", "energy_meV_per_magnetic_atom": -6.3}, {"order": "parallel spins", "energy_meV_per_magnetic_atom": 0}, {"order": "spins opposed in all of the Tc–Tc pairs at 3.56 Å, all at 4.04 Å and all at 5.67 Å", "energy_meV_per_magnetic_atom": 6.1}, {"order": "spins opposed in none of the Tc–Tc pairs at 3.56 Å, all at 4.04 Å and all at 5.67 Å", "energy_meV_per_magnetic_atom": 10.4}]}, "ground_state": {"method": "r²SCAN+rVV10", "program": "dft", "energy_above_hull_meV_per_atom": 51}, "notes_on_the_results": {"notes": ["By their coarse meshes of k-points, the list's energies can be several meV off.", "Spins are parallel out to 3.58 Å, and opposed in all of the Tc–Tc pairs at 4.03 Å and in none at 5.69 Å. The spins form (001) layers 2.7 to 3.9 Å apart, two up and two down. The pairs that F bridges at over 140° are Tc–F–Tc at 4.03 Å (180°), all opposed.", "This is the lowest state found from 21 collinear starts. The list's distances and energies, per Tc, are from rougher runs with fewer k-points, on one structure close to the final one. With the two compared states relaxed and with the full k-points, this state lies 7.6 meV per Tc below parallel spins. The list leaves out further states, from +13.3 up.", "The ground state's Fermi level lies about 0.3 eV below a gap of about 1.0 eV, with 2 holes between them for every 22 atoms."]}}